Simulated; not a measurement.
{"formula": "LaMg3Sn2", "space_group": "C2/m", "property": "Bader charges", "method": {"name": "r²SCAN, with Bader's analysis of the density", "program": "our DFT code", "known_error": "In our tests on over 100 crystals, our DFT code's and VASP's mean charges of an element differed by 0.01 e in the median, and by about 0.3 e at most, in perchlorates, where our DFT code's match a calculation with all the electrons."}, "notes": ["Sites are numbered by element in the order of the structure's list, and are given only where an element's atoms differ by 0.05 e or more.", "A Bader charge is not an oxidation state: in a salt it's usually smaller, and in an alloy it also counts how the atoms share the space.", "Our own script averages the atoms' charges, and gives any maximum of the density on a bond between two like atoms of a non-metal or metalloid to those atoms.", "Electrons between the atoms, as in an electride, count as an atom's unless the density has a maximum there.", "The values leave out spin–orbit coupling."], "structure": {"cell": {"a": 17.602, "b": 4.615, "c": 8.693, "beta": 117.59}, "sites": [["La", "4i", 0.1406, 0, 0.0572], ["Mg", "4i", 0.0519, 0, 0.3934], ["Mg", "4i", 0.3087, 0, 0.5353], ["Mg", "4i", 0.4036, 0, 0.3189], ["Sn", "4i", 0.2102, 0, 0.7334], ["Sn", "4i", 0.4804, 0, 0.8212]], "relaxed_in": "r²SCAN", "starting_structure": "a calculated one from the Alexandria database"}, "values": {"mean_charges_e": {"La": 1.4, "Mg": 1.27, "Sn": -2.6}, "charges_of_unlike_sites_e": {"Mg1": 1.17, "Mg2": 1.37, "Mg3": 1.27, "Sn1": -2.89, "Sn2": -2.32}, "mean_basin_volumes_Å3": {"La": 26.9, "Mg": 9.9, "Sn": 49.9}}, "ground_state": {"method": "r²SCAN", "program": "our DFT code", "energy_above_hull_meV_per_atom": 83, "magnetic_order": "none"}, "run_times": {"this_property": ["Our DFT code, r²SCAN single point with Bader charges (12 atoms, 288 k-points): 23 s on 16 vCPUs (AMD EPYC)."]}}